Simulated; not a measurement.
{"formula": "Au2O(SeO3)2", "space_group": "Pba2", "property": "point defect", "of": {"defect": "Cl on O's site", "site": ["O", "2a", 0, 0, 0.6879]}, "method": {"name": "r²SCAN+rVV10 supercell at one k-point, searched from several starting structures in PBEsol, corrected for its size, and set against HSE06's band edges", "program": "VASP 6.6.1, with our DFT code for the band edges and the permittivity, and pydefect 0.10.1 for the correction", "known_error": "Twenty donors' levels were 0.15 eV from measured ones on average, but the seven deeper than 0.1 eV were 0.4 off and the worst 1.4; formation energies were 0.5 eV off for Schottky and Frenkel pairs, nearly all in halides, and a like calculation of neutral oxygen vacancies was 0.8 eV off."}, "notes": ["Charges from +1 to −3 were calculated, in a supercell of 88 atoms whose images lie 10.5 Å apart. There, at one mean-value k-point, away from Γ, VASP relaxed 20 defect structures with PBEsol, and then, with r²SCAN+rVV10, the best at each charge that the defect held. A relaxation stops, often at its first step in the second functional, once it is predicted to gain under 4 meV more in the first or 8 meV in the second, and that gain is counted. One that runs out of steps may have up to 50 meV left. The size correction (after Kumagai and Oba) uses a static permittivity of 4.3 to 9.6 by axis. Of three sites it is on the one that is lowest at a charge of +1, by 0.94 and 1.15 eV in PBEsol. Its other charges were started only there, and on another site its levels may differ. Of the four sites that O has, only three were calculated.", "The remaining notes are on the crystal's structure and ground state.", "In our tests on compounds of Rh, Ir, Pd, Pt or Au with oxygen or a halogen, the gap in r²SCAN+rVV10 was typically 30 to 50% narrower than HSE06's, which may itself be too wide."], "caution": "Some of these results are doubtful; see the notes after them.", "structure": {"cell": {"a": 6.911, "b": 11.419, "c": 3.977}, "sites": [["Au", "4c", 0.1927, 0.0645, 0], ["Se", "4c", 0.1059, 0.3271, 0.2644], ["O", "2a", 0, 0, 0.6879], ["O", "4c", 0.0324, 0.2107, 0.0148], ["O", "4c", 0.1223, 0.6247, 0.3614], ["O", "4c", 0.1587, 0.4173, 0.9298]], "relaxed_in": "r²SCAN+rVV10", "starting_structure": "a calculated one from the Materials Project"}, "values": {"host_band_gap_eV": 3.0, "stable_charges": [1, 0, -1], "transition_levels": [{"charges": "+1/0", "above_valence_band_eV": 1.9, "below_conduction_band_eV": 1.09}, {"charges": "0/-1", "above_valence_band_eV": 2.41, "below_conduction_band_eV": 0.59}], "formation_energy_with_fermi_level_at_valence_band_top_eV": {"+1": -0.47, "0": 1.43, "-1": 3.83, "-2": 7.43}, "formation_energy_with_fermi_level_in_mid_gap_eV": 1.02, "growth_for_these_energies": {"chemical_potentials_from_elements_at_0_K_eV": {"Cl": -1.2, "O": -0.29}, "in_equilibrium_with": ["elemental Au", "Cl₂ gas at 1000 K and 1 bar", "solid Au₂O₃ from the Materials Project"]}, "unpaired_electrons": {"+1": 0, "0": 1, "-1": 2}, "capture_of_a_carrier": {"charge_before": 0, "captures": "hole", "zero_phonon_line_eV": 1.9, "relaxation_energy_eV": 0.4, "mean_phonon_energy_meV": 62, "huang_rhys_factor": 6.5, "classical_barrier_to_nonradiative_capture_eV": 1.4, "emission_peak_if_radiative_eV": 1.5, "emission_width_at_300_K_eV": 0.41}}, "ground_state": {"method": "r²SCAN+rVV10", "program": "our DFT code", "energy_above_hull_meV_per_atom": 5, "magnetic_order": "none"}, "notes_on_the_results": {"notes": ["Aligned by the mean electrostatic potential, HSE06's valence-band top lies 0.88 eV below r²SCAN+rVV10's, and its conduction-band bottom 0.48 eV above r²SCAN+rVV10's, whose gap is 1.64 eV with the supercell's settings. These values leave out spin–orbit coupling, which widens the ground state's gap by 0.03 eV. Unless it is said below, a deep level stays put while those edges move, so its depth changes by that edge's shift.", "At a charge of +1, it has 2 Au at 2.32 Å, where O had 2 Au at 1.96 Å. At a charge of 0, with one unpaired electron and 36% of the atoms' spin on one Au, it has 2 Au at 2.34 to 2.39 Å, where O had 2 Au at 1.96 Å, and lies 0.3 Å off the site. At a charge of −1, with two unpaired electrons and 51% of the atoms' spin on two Au, it has 4 Au at 2.42 to 2.89 Å, where O had 2 Au at 1.96 Å, and lies 0.4 Å off the site.", "By these energies the crystal can't form from O₂ at 1000 K and 1 bar (−1.10 eV for O), so, of the growths that its competing phases allow, the one that needs the least of that gas is taken, whether or not it is the best. These energies put the crystal 5 meV per atom above its competing phases of other formulas, which is within the functional's error, so it is taken as level with them, which narrows the chemical potentials' range or fixes them.", "At a charge of 0 the defect can capture a hole from the valence-band top, which frees 1.90 eV. The atoms then move, by 2.5 amu^½ Å in mass-weighted distance, and give 0.40 eV to phonons, so the emission peaks at 1.50 eV. Of that relaxation, 0.10 eV is the correction for the cell's size, mostly for the ions' polarisation beyond it. The motion and its forces are only those within the cell. By the forces that set off that motion, the phonons' mean energy is 62 meV, and so the Huang–Rhys factor is 6.5. That makes the band 0.37 eV wide at half its height in the cold, and 0.41 eV at 300 K. The two states' parabolas cross 1.4 eV up, which is the classical barrier to capture without light. Any error in HSE06's gap passes into these energies. Stiff modes rule the phonons' mean energy, so the Huang–Rhys factor is a lower bound. The hole is taken from its band's edge, though by this method it first traps itself in this crystal, by 0.26 eV, which would lower the zero-phonon line by as much. In our tests in GaN, this method's emission peaks were 0.15 to 0.9 eV too low.", "With the Fermi level at the valence-band top, the formation energy is 11.59 eV at a charge of −3. By these runs that charge is never stable, and in a larger cell the defect may not keep it.", "With the Fermi level less than 0.47 eV above the valence-band top its energy is below zero, so it would form until it had pushed the Fermi level back.", "At a charge of −2, where it isn't stable, the last carriers may be the band's own, which only so small a cell holds near the defect. Each charge's spin was chosen at a k-point that splits degenerate levels, and in PBEsol unless another came close there, so a higher one may be the true one. Only the nearest neighbours are listed, so longer bonds may be left out. HSE06 often makes so wide a gap too narrow, by a few tenths of an eV or, in the widest, by over 2 eV, so levels may lie further from one edge or both than is given, and one just inside the true gap may be missed. The edges' error also passes into the formation energies of charged states, and of those with a shallow or localised carrier."]}, "run_times": {"this_property": ["Our DFT code, r²SCAN single point, 2 runs (22 atoms): 20 s (30 k-points) and 49 s (120 k-points) on 4 vCPUs (AMD EPYC).", "Our DFT code, r²SCAN single point with band energies (22 atoms, 30 k-points, bands at 72 k-points): 19 s on 16 vCPUs (AMD EPYC).", "Our DFT code, r²SCAN single point with band energies, 3 runs (22 atoms): from 22 s (30 k-points, bands at 8 k-points) to 32 s (30 k-points, bands at 26 k-points) on 4 vCPUs (AMD EPYC), summing to 81 s.", "Our DFT code, HSE06 single point with band energies (22 atoms, 30 k-points, bands at 2 k-points): 1.9 min on 16 vCPUs (AMD EPYC).", "Our DFT code, r²SCAN DFPT Γ-point phonons, permittivity and Born charges with their ground state (22 atoms, 48 k-points, further k-points of its own for the field's response): 12 min on 4 vCPUs (Intel Xeon Platinum 8124M).", "pydefect, finite-size charge corrections, 26 runs: 2 to 3 s each on 4 vCPUs, summing to 62 s.", "Its runs, timed or not, include those on the perfect crystal, and any on an element, but not those behind its hull of competing phases."]}}